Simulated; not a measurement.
{"material": "amorphous SiO₂/largely crystalline HfO₂ with an oxide layer of 75% Ca and 25% Na", "family": "dipole layers between amorphous silica and largely crystalline hafnia", "design": {"dopant": "Ca", "codopant": "Na", "share": 25}, "added_cations_1e14_per_cm2": {"Ca": 5.44, "Na": 1.81}, "method": "Learned potentials made this structure. NEP89 quenched the two films, and PET-MAD relaxed them, and then, with every mass set to 25 u, melted the middle of the stack at 5000 K, held it at 3200 K for 4.5 ps, cooled it to 1400 K in 9 ps and then to 100 K, and relaxed it. r²SCAN at 500 eV (PAW, Γ point, dipole correction) then relaxed it for up to 12 steps, towards 0.12 eV/Å. Atoms tagged 0 stayed where the potentials put them, and those tagged 2 moved as one body. The undoped stacks' and crystalline oxides' values were calculated beforehand in the DFT code, with the same PAW files. A threshold shift is the vacuum step of a blank, which is the same stack with a layer of HfO₂, less this stack's.", "check_against_measurements": "This method missed its check: for six elements, differences between mean shifts were 0.32 V off, where 0.25 was allowed and predicting no change gives 0.44. That supports a large change's direction, and not its size. The other quantities are unchecked. No measured shift was compared for Ca. No measured shift was compared for Na.", "limits": "There is no silicon channel, gate metal or fixed charge, and the layer was put at the interface by hand. The potentials have no explicit long-range electrostatics. PET-MAD's energies favour large dipoles more than r²SCAN's do, so it probably exaggerates differences between layers. The slab's free faces can set its gap. The melt's height is fixed by an assumed volume for each oxide, which the added thickness mostly repeats.", "note": "This is one small glass. Its step scatters from glass to glass by 0.6 to 1.2 V, depending on the layer, so only the mean of many is a prediction. A state's shares are as the DFT code divides it among the atoms, and another division would give other shares.", "zero_of_the_shifts": "The blank only adds HfO₂ to HfO₂, which should shift nothing, yet its vacuum step lies 0.26 ± 0.05 V from that of the stack with no layer, for an unknown cause. So the zero of these shifts is unsure by about that much, and those from the blank were mostly more negative than the measured ones.", "threshold_shift_of_all_cells_V": {"mean": -1.138, "standard_error": 0.086, "cells": 128, "mean_from_the_stack_with_no_layer": -0.874}, "r2SCAN": {"vacuum_step_hafnia_less_silica_eV": -0.007, "slab_gap_eV": 3.877, "highest_filled_state_shares": {"O": 0.94, "Si": 0.0, "Hf": 0.04, "Ca": 0.01, "Na": 0.0}, "lowest_empty_state_shares": {"O": 0.7, "Si": 0.25, "Hf": 0.0, "Ca": 0.05, "Na": 0.0}, "threshold_shift_V": -1.375, "largest_force_left_eV_per_angstrom": 0.086, "dopants": {"Ca": {"effective_coordination_number": 4.76, "oxygen_bond_angstrom": 2.308, "share_of_its_oxygens_on_Si": 0.68, "share_of_its_oxygens_on_Hf": 0.55}, "Na": {"effective_coordination_number": 4.77, "oxygen_bond_angstrom": 2.359, "share_of_its_oxygens_on_Si": 0.4, "share_of_its_oxygens_on_Hf": 0.7}}, "Si_O_Si_bridges": 41, "oxygens_on_one_Si": 14, "O_O_bonds": 0}, "structure_from_the_learned_potentials": {"cell_angstrom": [10.5, 10.5, 29.0], "elements": "O O O O O O O O Si O Si O O O Si O Si O O Si O Si O O Si Si Si O O O Si O O O Si O Si O O O Si O O O O O O O O Si Si Si Si O Si O O O O Si O O Si O Si O Si O O O Si Si Hf O O Hf Hf O O O O Hf O O O O O Hf O Hf O O O O Hf O O Hf O Hf O Hf O O O O O O Hf O O O O Hf Hf Hf O Hf O O Hf O O O Hf O Hf O O O Hf Hf O O Hf O Hf O O O Hf O Hf O O O O Ca O Ca Ca Ca O Ca O Na Na Ca O", "tags": "001010101101101100101000000111100101010101101000101000101111001110101011212122221212212111121121211212122211222212112122112122122122112111121211111111111111111", "positions_angstrom": [[5.346, 7.885, 5.78], [6.791, 5.822, 6.181], [6.432, 6.472, 12.033], [0.037, 2.566, 6.996], [8.373, 6.238, 15.015], [3.437, 4.273, 8.415], [7.77, 1.508, 12.327], [1.665, 0.792, 6.028], [2.086, 8.049, 13.653], [6.183, 0.47, 10.534], [1.586, 2.216, 6.79], [7.048, 5.004, 9.962], [8.667, 10.305, 10.55], [2.336, 8.826, 7.526], [7.273, 10.219, 9.61], [1.616, 3.494, 10.071], [7.77, 0.373, 6.629], [4.191, 5.452, 6.156], [5.494, 3.921, 11.774], [1.474, 7.513, 8.003], [5.147, 1.474, 12.641], [8.383, 5.905, 6.45], [7.542, 0.557, 8.224], [5.347, 9.317, 7.976], [9.937, 8.491, 6.24], [5.214, 8.133, 9.091], [2.143, 9.734, 6.165], [0.493, 4.126, 12.382], [1.307, 6.798, 14.203], [7.01, 4.145, 16.274], [9.142, 1.074, 11.556], [5.153, 6.782, 8.176], [8.458, 3.424, 8.315], [3.233, 2.973, 12.867], [2.932, 2.97, 9.23], [5.589, 7.876, 15.971], [5.375, 6.476, 6.579], [9.529, 4.001, 15.886], [8.534, 5.994, 8.075], [3.576, 6.889, 16.982], [9.028, 3.075, 6.817], [10.005, 0.3, 15.345], [9.79, 4.828, 10.162], [8.937, 9.77, 6.33], [2.574, 7.491, 12.13], [9.098, 7.178, 5.703], [3.725, 9.862, 5.724], [1.899, 6.135, 7.223], [6.787, 8.595, 9.71], [8.52, 4.809, 9.186], [8.278, 5.136, 16.139], [2.922, 4.879, 6.984], [5.168, 9.394, 6.348], [10.449, 7.977, 7.694], [10.216, 9.982, 13.919], [0.84, 8.941, 5.461], [4.116, 8.385, 10.192], [9.849, 2.274, 10.756], [10.183, 0.628, 12.707], [0.224, 3.669, 10.884], [6.382, 10.398, 5.915], [2.355, 1.893, 8.176], [4.184, 7.265, 15.483], [3.983, 2.381, 10.293], [6.404, 0.583, 12.162], [8.192, 1.866, 6.121], [4.409, 2.718, 11.846], [2.261, 3.598, 6.192], [1.918, 7.166, 9.564], [8.988, 4.465, 5.966], [3.154, 7.16, 10.662], [5.864, 5.35, 11.101], [3.919, 2.345, 23.114], [7.018, 9.226, 17.82], [2.63, 4.098, 23.484], [2.543, 5.935, 19.404], [1.254, 4.097, 22.014], [0.131, 9.348, 21.717], [7.911, 5.84, 21.523], [7.906, 9.342, 21.523], [4.339, 9.65, 18.264], [3.916, 9.345, 23.114], [7.109, 2.211, 17.964], [5.384, 5.846, 21.716], [5.07, 7.595, 23.535], [6.672, 4.113, 19.859], [2.657, 9.346, 21.531], [5.718, 3.847, 17.939], [6.651, 7.619, 19.891], [2.988, 4.803, 16.37], [3.824, 4.515, 18.672], [7.875, 7.594, 23.475], [6.796, 0.516, 19.868], [6.287, 5.897, 18.048], [1.253, 7.598, 22.016], [4.03, 5.804, 14.806], [2.625, 0.596, 23.486], [2.587, 9.25, 19.296], [1.416, 7.625, 19.852], [3.921, 5.845, 23.112], [9.055, 8.911, 13.747], [6.505, 4.097, 22.009], [2.215, 1.06, 15.536], [10.316, 7.598, 23.539], [5.072, 4.096, 23.536], [2.627, 7.598, 23.487], [4.596, 2.015, 18.661], [1.544, 4.118, 19.944], [9.164, 9.345, 23.107], [2.661, 5.849, 21.53], [0.134, 2.348, 21.718], [5.38, 9.348, 21.719], [4.434, 3.457, 16.354], [9.166, 2.346, 23.107], [5.821, 0.516, 17.977], [0.92, 0.798, 16.884], [5.067, 0.597, 23.538], [2.804, 2.532, 19.383], [7.874, 0.598, 23.472], [10.314, 0.596, 23.536], [10.474, 3.971, 17.817], [6.15, 0.684, 15.985], [7.877, 4.099, 23.484], [1.395, 5.493, 17.7], [6.497, 0.597, 22.006], [7.908, 2.354, 21.524], [8.202, 9.207, 19.507], [0.137, 5.848, 21.723], [10.319, 4.095, 23.538], [2.009, 0.678, 19.786], [1.251, 0.597, 22.014], [9.166, 5.844, 23.11], [9.152, 7.51, 19.366], [9.386, 0.296, 19.515], [6.5, 7.597, 22.006], [3.905, 7.469, 19.489], [7.912, 5.846, 19.383], [8.944, 5.634, 17.576], [1.388, 9.542, 17.708], [2.659, 2.343, 21.532], [5.392, 7.728, 18.14], [5.382, 2.348, 21.718], [8.441, 2.04, 19.458], [1.694, 2.671, 17.709], [6.509, 9.726, 12.968], [1.217, 9.4, 13.631], [4.177, 5.861, 10.74], [8.143, 2.082, 15.944], [9.286, 3.953, 19.435], [2.677, 5.087, 13.132], [7.762, 8.127, 12.021], [7.18, 9.168, 15.191], [1.752, 4.199, 15.055], [4.218, 1.702, 14.933], [9.755, 2.019, 17.626], [0.16, 7.492, 17.685], [1.276, 2.272, 13.776], [10.276, 5.303, 14.17], [3.429, 8.363, 14.532]]}, "structure_after_r2SCAN": {"cell_angstrom": [10.5, 10.5, 29.0], "elements": "O O O O O O O O Si O Si O O O Si O Si O O Si O Si O O Si Si Si O O O Si O O O Si O Si O O O Si O O O O O O O O Si Si Si Si O Si O O O O Si O O Si O Si O Si O O O Si Si Hf O O Hf Hf O O O O Hf O O O O O Hf O Hf O O O O Hf O O Hf O Hf O Hf O O O O O O Hf O O O O Hf Hf Hf O Hf O O Hf O O O Hf O Hf O O O Hf Hf O O Hf O Hf O O O Hf O Hf O O O O Ca O Ca Ca Ca O Ca O Na Na Ca O", "tags": "001010101101101100101000000111100101010101101000101000101111001110101011212122221212212111121121211212122211222212112122112122122122112111121211111111111111111", "positions_angstrom": [[5.346, 7.885, 5.78], [6.791, 5.822, 6.181], [6.302, 6.492, 11.967], [0.037, 2.566, 6.996], [8.235, 6.022, 14.861], [3.437, 4.273, 8.415], [7.78, 1.436, 12.276], [1.665, 0.792, 6.028], [2.035, 7.898, 13.58], [6.177, 0.433, 10.482], [1.586, 2.216, 6.79], [7.068, 4.987, 9.977], [8.672, 10.24, 10.491], [2.336, 8.826, 7.526], [7.272, 10.183, 9.58], [1.616, 3.479, 10.063], [7.77, 0.373, 6.629], [4.191, 5.452, 6.156], [5.471, 3.879, 11.752], [1.474, 7.513, 8.003], [5.17, 1.415, 12.589], [8.383, 5.905, 6.45], [7.542, 0.557, 8.224], [5.347, 9.317, 7.976], [9.937, 8.491, 6.24], [5.214, 8.133, 9.091], [2.143, 9.734, 6.165], [0.417, 3.99, 12.341], [1.215, 6.669, 14.111], [6.898, 3.867, 16.071], [9.147, 0.993, 11.502], [5.153, 6.782, 8.176], [8.458, 3.424, 8.315], [3.171, 2.827, 12.765], [2.932, 2.97, 9.23], [5.534, 7.572, 15.814], [5.375, 6.476, 6.579], [9.405, 3.745, 15.667], [8.534, 5.994, 8.075], [3.488, 6.614, 16.817], [9.028, 3.075, 6.817], [9.912, 0.051, 15.245], [9.814, 4.792, 10.123], [8.937, 9.77, 6.33], [2.538, 7.339, 12.072], [9.098, 7.178, 5.703], [3.725, 9.862, 5.724], [1.899, 6.135, 7.223], [6.794, 8.56, 9.667], [8.52, 4.809, 9.186], [8.151, 4.87, 15.943], [2.922, 4.879, 6.984], [5.168, 9.394, 6.348], [10.449, 7.977, 7.694], [10.185, 9.804, 13.804], [0.84, 8.941, 5.461], [4.114, 8.343, 10.196], [9.84, 2.188, 10.672], [10.171, 0.509, 12.641], [0.195, 3.586, 10.834], [6.382, 10.398, 5.915], [2.355, 1.893, 8.176], [4.114, 7.007, 15.335], [4.012, 2.352, 10.238], [6.414, 0.509, 12.112], [8.192, 1.866, 6.121], [4.41, 2.652, 11.808], [2.261, 3.598, 6.192], [1.91, 7.154, 9.544], [8.988, 4.465, 5.966], [3.159, 7.09, 10.62], [5.818, 5.309, 11.071], [3.81, 2.047, 22.894], [6.944, 8.948, 17.601], [2.521, 3.8, 23.264], [2.441, 5.654, 19.207], [1.145, 3.799, 21.794], [0.022, 9.049, 21.498], [7.802, 5.542, 21.304], [7.797, 9.044, 21.303], [4.256, 9.354, 18.072], [3.807, 9.047, 22.895], [7.014, 1.919, 17.741], [5.276, 5.548, 21.496], [4.961, 7.297, 23.315], [6.569, 3.792, 19.641], [2.549, 9.047, 21.312], [5.617, 3.546, 17.731], [6.556, 7.344, 19.678], [2.895, 4.54, 16.204], [3.717, 4.222, 18.463], [7.767, 7.296, 23.256], [6.701, 0.229, 19.651], [6.183, 5.596, 17.865], [1.144, 7.3, 21.796], [3.933, 5.569, 14.624], [2.516, 0.297, 23.266], [2.497, 8.949, 19.078], [1.313, 7.33, 19.629], [3.812, 5.547, 22.892], [9.057, 8.71, 13.578], [6.396, 3.798, 21.789], [2.096, 0.794, 15.399], [10.207, 7.3, 23.319], [4.963, 3.798, 23.317], [2.519, 7.3, 23.267], [4.494, 1.723, 18.434], [1.424, 3.83, 19.722], [9.055, 9.047, 22.887], [2.552, 5.551, 21.311], [0.025, 2.049, 21.498], [5.271, 9.049, 21.499], [4.327, 3.181, 16.142], [9.057, 2.048, 22.888], [5.731, 0.22, 17.78], [0.836, 0.527, 16.772], [4.958, 0.298, 23.319], [2.71, 2.263, 19.168], [7.765, 0.3, 23.252], [10.206, 0.298, 23.316], [10.366, 3.711, 17.632], [6.053, 0.394, 15.786], [7.768, 3.8, 23.265], [1.294, 5.226, 17.501], [6.388, 0.299, 21.787], [7.799, 2.056, 21.304], [8.12, 8.923, 19.294], [0.028, 5.55, 21.503], [10.21, 3.796, 23.318], [1.916, 0.397, 19.504], [1.142, 0.299, 21.794], [9.057, 5.546, 22.89], [9.048, 7.221, 19.15], [9.288, 0.024, 19.277], [6.391, 7.299, 21.786], [3.813, 7.172, 19.303], [7.815, 5.553, 19.176], [8.837, 5.347, 17.374], [1.306, 9.219, 17.485], [2.55, 2.045, 21.312], [5.306, 7.438, 17.971], [5.273, 2.049, 21.498], [8.329, 1.773, 19.251], [1.605, 2.425, 17.5], [6.528, 9.627, 12.856], [1.195, 9.262, 13.506], [4.156, 5.78, 10.645], [8.049, 1.822, 15.737], [9.168, 3.696, 19.242], [2.538, 4.924, 13.003], [7.773, 8.015, 11.895], [7.141, 8.871, 15.084], [1.619, 4.022, 14.9], [4.122, 1.397, 14.804], [9.656, 1.784, 17.441], [0.082, 7.214, 17.476], [1.197, 2.125, 13.712], [10.19, 5.169, 14.092], [3.386, 8.171, 14.444]]}, "run_times": ["melt and quench of 2 cells with the learned potential PET-MAD, 64 runs (159 atoms): 2,047 to 5,089 s each on 4 vCPUs (AMD EPYC, Intel Xeon).", "r²SCAN relaxation, 128 runs (159 atoms): 94 to 1,174 s each on 16 vCPUs (AMD EPYC, Intel Xeon).", "HSE06 single point, 4 runs (159 atoms): 416 to 817 s each on 16 vCPUs (AMD EPYC, Intel Xeon)."]}